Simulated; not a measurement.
{"formula": "BaSe2O5", "space_group": "C2/c", "property": "Bader charges", "method": {"name": "r²SCAN+rVV10, with Bader's analysis of the density", "program": "our DFT code", "known_error": "In our tests on over 100 crystals, our DFT code's and VASP's mean charges of an element differed by 0.01 e in the median, and by about 0.3 e at most, in perchlorates, where our DFT code's match a calculation with all the electrons."}, "notes": ["A Bader charge is not an oxidation state: in a salt it's usually smaller, and in an alloy it also counts how the atoms share the space.", "Our own script averages the atoms' charges, and gives any maximum of the density on a bond between two like atoms of a non-metal or metalloid to those atoms.", "The remaining notes are on the crystal's structure and ground state.", "The gap in r²SCAN+rVV10 is typically 20 to 30% too narrow, by our tests."], "caution": "The crystal's structure or ground state is in some doubt; see the notes after the results.", "values": {"mean_charges_e": {"Ba": 1.69, "Se": 2.03, "O": -1.15}, "mean_basin_volumes_Å3": {"Ba": 24.2, "Se": 14.3, "O": 15.3}}, "structure": {"cell": {"a": 15.068, "b": 4.818, "c": 9.208, "beta": 129.17}, "sites": [["Ba", "4a", 0, 0, 0], ["Se", "8f", 0.1468, 0.4893, 0.3687], ["O", "4e", 0, 0.635, 0.25], ["O", "8f", 0.1279, 0.1516, 0.386], ["O", "8f", 0.1386, 0.5026, 0.1802]], "relaxed_in": "r²SCAN+rVV10", "starting_structure": "a calculated one from the Open Quantum Materials Database"}, "ground_state": {"method": "r²SCAN+rVV10", "program": "our DFT code", "energy_above_hull_meV_per_atom": 50, "magnetic_order": "none"}, "notes_on_the_results": {"notes": ["The remaining notes are on the crystal's structure and ground state.", "The crystal lies 50 meV per atom above another structure of this formula, one from the Materials Project in space group P2_1/c."]}, "run_times": {"this_property": ["Our DFT code, r²SCAN+rVV10 single point with Bader charges (16 atoms, 160 k-points): 11 s on 16 vCPUs (AMD EPYC)."]}}